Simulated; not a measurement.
{"formula": "MgNb2O6", "space_group": "Pbcn", "property": "formation and cohesive energy", "units": {"formation energy": "eV per atom", "cohesive energy": "eV per atom"}, "notes": ["The measured volume is a single paper's, mostly at room temperature, and other papers' can differ from it by 1 or 2%.", "These energies are for 0 K, without zero-point motion, and without spin–orbit coupling unless their method names it.", "The starting structure is a measured one from the Crystallography Open Database, with 36 atoms in the primitive cell.", "A method without structure_from relaxed the crystal itself. Its time sums all of its runs on this crystal, with any search of magnetic orders. A method with structure_from starts from that ground state, whose runs its time leaves out, and so does one with relaxed_again_from, which then relaxes the crystal by its own method. Runs on elements and free atoms, which many crystals share, are mostly left out too. Machines differ, so like runs' times can differ severalfold. K-points are counted before symmetry."], "calculated": {"the local density approximation": [{"method": "LDA", "program": "dft", "notes": ["Its PAW files were made for PBE, and in tests two programs' LDA formation energies typically differed by 0.01 eV per atom, and by 0.02 in oxides."], "values": {"formation energy": -3.069}, "volume_above_measured_percent": -3.1, "vCPU_hours": 0.3, "longest_run": "LDA single point (36 atoms, 100 k-points): 30 s on 4 vCPUs (AMD EPYC)"}], "GGAs": [{"method": "BLYP", "program": "dft", "values": {"formation energy": -2.904}, "volume_above_measured_percent": 6.1, "vCPU_hours": 0.34, "longest_run": "BLYP single point (36 atoms, 100 k-points): 34 s on 4 vCPUs (AMD EPYC)"}, {"method": "PBE", "program": "dft", "values": {"formation energy": -2.731}, "volume_above_measured_percent": 3.3, "vCPU_hours": 0.38, "longest_run": "PBE single point (36 atoms, 100 k-points): 36 s on 4 vCPUs (AMD EPYC)"}, {"method": "PBEsol", "program": "dft", "values": {"formation energy": -2.794}, "volume_above_measured_percent": -0.1, "vCPU_hours": 0.27, "longest_run": "PBEsol single point (36 atoms, 24 k-points, spin-polarised): 26 s on 4 vCPUs (AMD EPYC)"}, {"method": "revPBE", "program": "dft", "values": {"formation energy": -2.579}, "volume_above_measured_percent": 5.6, "vCPU_hours": 0.3, "longest_run": "revPBE single point (36 atoms, 100 k-points): 42 s on 4 vCPUs (AMD EPYC)"}, {"method": "RPBE", "program": "dft", "values": {"formation energy": -2.571}, "volume_above_measured_percent": 6.4, "vCPU_hours": 0.28, "longest_run": "RPBE single point with band energies (36 atoms, 24 k-points, bands at 19 k-points): 31 s on 4 vCPUs (AMD EPYC)"}], "GGAs with dispersion forces": [{"method": "PBE+D3", "program": "dft", "values": {"formation energy": -2.759}, "volume_above_measured_percent": 0.9, "vCPU_hours": 0.29, "longest_run": "PBE+D3 single point with band energies (36 atoms, 24 k-points, bands at 19 k-points): 28 s on 4 vCPUs (AMD EPYC)"}, {"method": "revPBE+D3", "program": "dft", "values": {"formation energy": -2.643}, "volume_above_measured_percent": 0.8, "vCPU_hours": 0.27, "longest_run": "revPBE+D3 single point with band energies (36 atoms, 24 k-points, bands at 19 k-points): 28 s on 4 vCPUs (AMD EPYC)"}], "meta-GGAs": [{"method": "r²SCAN", "program": "dft", "values": {"formation energy": -2.993, "cohesive energy": 6.51}, "volume_above_measured_percent": 0.4, "vCPU_hours": 0.32, "longest_run": "r²SCAN single point (36 atoms, 24 k-points, spin-polarised): 27 s on 4 vCPUs (AMD EPYC)"}, {"method": "r²SCAN+D3", "program": "dft", "values": {"formation energy": -3.008}, "volume_above_measured_percent": -0.6, "vCPU_hours": 0.34, "longest_run": "r²SCAN+D3 single point (36 atoms, 24 k-points, spin-polarised): 26 s on 4 vCPUs (AMD EPYC)"}, {"method": "r²SCAN+D4", "program": "dft", "values": {"formation energy": -3.041}, "volume_above_measured_percent": -0.4, "vCPU_hours": 0.42, "longest_run": "r²SCAN+D4 relaxation (36 atoms, 24 k-points, 7 steps): 35 s on 16 vCPUs (Intel Xeon)"}, {"method": "r²SCAN+rVV10", "program": "dft", "values": {"formation energy": -3.039, "cohesive energy": 6.64}, "volume_above_measured_percent": -0.5, "vCPU_hours": 0.37, "longest_run": "r²SCAN+rVV10 single point (36 atoms, 24 k-points, spin-polarised): 15 s on 16 vCPUs (Intel Xeon)"}], "hybrid functionals": [{"method": "B3LYP", "program": "dft", "values": {"formation energy": -3.036}, "volume_above_measured_percent": 2.5, "vCPU_hours": 1.2, "longest_run": "B3LYP single point with band energies (36 atoms, 18 k-points, bands at 1 k-point): 2.2 min on 16 vCPUs (Intel Xeon)"}, {"method": "HSE06", "program": "dft", "values": {"formation energy": -2.833}, "volume_above_measured_percent": 0.0, "vCPU_hours": 0.89, "longest_run": "HSE06 relaxation (36 atoms, 8 k-points, 6 steps): 50 s on 16 vCPUs (AMD EPYC)"}, {"method": "HSE06+D3", "program": "dft", "values": {"formation energy": -2.826}, "volume_above_measured_percent": -2.6, "vCPU_hours": 0.84, "longest_run": "HSE06+D3 relaxation (36 atoms, 8 k-points, 6 steps): 41 s on 16 vCPUs (AMD EPYC)"}, {"method": "HSEsol", "program": "dft", "values": {"formation energy": -2.904}, "volume_above_measured_percent": -2.3, "vCPU_hours": 3.6, "longest_run": "HSEsol single point with band energies (36 atoms, 18 k-points, bands at 3 k-points): 6.7 min on 16 vCPUs (Intel Xeon)"}, {"method": "PBE0", "program": "dft", "values": {"formation energy": -2.855}, "volume_above_measured_percent": -0.1, "vCPU_hours": 0.76, "longest_run": "PBE0 relaxation (36 atoms, 8 k-points, 6 steps): 47 s on 16 vCPUs (AMD EPYC)"}, {"method": "r²SCAN0", "program": "dft", "values": {"formation energy": -3.033}, "volume_above_measured_percent": -1.6, "vCPU_hours": 0.88, "longest_run": "r²SCAN0 relaxation (36 atoms, 8 k-points, 6 steps): 71 s on 16 vCPUs (AMD EPYC)"}, {"method": "r²SCANh", "program": "dft", "values": {"formation energy": -3.008}, "volume_above_measured_percent": -0.4, "vCPU_hours": 0.77, "longest_run": "r²SCANh relaxation (36 atoms, 8 k-points, 5 steps): 48 s on 16 vCPUs (AMD EPYC)"}]}}